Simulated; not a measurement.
{"formula": "Li2CdO2", "space_group": "P-3m1", "property": "refractive index and optical absorption", "method": {"name": "r²SCAN by independent particles, moved to HSE06's gap, without excitons, local fields, phonons or spin–orbit coupling", "program": "dft", "known_error": "In our tests on 54 crystals with direct gaps over 1.2 eV, it missed the refractive index measured below the gap by 3% on average, while Abbe numbers were about a quarter too high, and absorption near the edge was often only half the measured."}, "notes": ["The onsets share the error of HSE06's gap. In our tests on 31 oxides and halides of Zn, Cd, Ga, In, Ge, Sn or Sb, HSE06's gap was nearly always narrower than the measured one, by 0.55 eV on average.", "The remaining notes are on the crystal's structure and ground state.", "The gap in r²SCAN is typically 20 to 30% too narrow, by our tests."], "structure": {"cell": {"a": 3.279, "c": 5.421}, "sites": [["Li", "2d", "1/3", "2/3", 0.3732], ["Cd", "1a", 0, 0, 0], ["O", "2d", "1/3", "2/3", 0.7381]], "relaxed_in": "r²SCAN", "starting_structure": "a calculated one, made by putting other elements into a structure from the Materials Project or the Crystallography Open Database and relaxing it with the learned potential PET-OMat"}, "values": {"refractive_index_at_long_wavelengths": 1.9, "electronic_permittivity": 3.6, "refractive_index_at_589_nm": 1.94, "refractive_index_at_589_nm_by_polarisation": {"across c": 1.93, "along c": 1.96}, "birefringence_at_long_wavelengths": 0.031, "birefringence_at_589_nm": 0.035, "abbe_number": 28, "onset_of_direct_absorption_at_1_per_μm_eV": 4.04, "onset_above_band_gap_eV": 0.43, "onset_of_direct_absorption_at_10_per_μm_eV": 4.53, "direct_absorption_at_589_nm_per_μm": 0, "efficiency_of_an_ideal_solar_cell_0.5_μm_thick_by_direct_absorption_percent": 0.0}, "ground_state": {"method": "r²SCAN", "program": "dft", "energy_above_hull_meV_per_atom": 0, "magnetic_order": "none"}, "notes_on_the_results": {"notes": ["Every transition is moved up by 0.98 eV, which makes the least direct gap 3.91 eV, as in HSE06. The band gap in HSE06 is 3.61 eV, and without phonons nothing is absorbed between the two.", "The transition across r²SCAN's least direct gap, at Γ, is forbidden or nearly so: its Kane energy 2|p|²/m is under 0.01 eV. The first transition at that point whose mean Kane energy is 1 eV or more lies 0.35 eV higher.", "The polarisations' onsets lie close together: their spread, from where one reaches 1 per μm to where all do, is 0.04 eV.", "Up to 11 eV, the mean ε₂, smoothed by 0.1 eV, has peaks of 3.8 at 7.2 eV and 3.6 at 9.0 eV."]}, "run_times": {"this_property": ["HSE06 single point with band energies (5 atoms, 240 k-points, bands at 3 k-points): 14 s on 16 vCPUs (Intel Xeon).", "r²SCAN single point with independent-particle optics (5 atoms, 375 k-points, 33 bands, k·p interpolation between the k-points): 14 s on 4 vCPUs (AMD EPYC).", "r²SCAN single point with independent-particle optics (5 atoms, 375 k-points, 1 k-point for the optics, 8 empty bands): 4 s on 4 vCPUs (AMD EPYC).", "Together these used 4.9 vCPU-minutes."]}}